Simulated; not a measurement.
{"formula": "YMgIn", "space_group": "P-62m", "property": "Bader charges", "method": {"name": "r²SCAN, with Bader's analysis of the density", "program": "our DFT code", "known_error": "In our tests on over 100 crystals, our DFT code's and VASP's mean charges of an element differed by 0.01 e in the median, and by about 0.3 e at most, in perchlorates, where our DFT code's match a calculation with all the electrons."}, "notes": ["Sites are numbered by element in the order of the structure's list, and are given only where an element's atoms differ by 0.05 e or more.", "A Bader charge is not an oxidation state: in a salt it's usually smaller, and in an alloy it also counts how the atoms share the space.", "Our own script averages the atoms' charges, and gives any maximum of the density on a bond between two like atoms of a non-metal or metalloid to those atoms.", "Electrons between the atoms, as in an electride, count as an atom's unless the density has a maximum there."], "structure": {"cell": {"a": 7.523, "c": 4.665}, "sites": [["Y", "3f", 0.4341, 0, 0], ["Mg", "3g", 0.7587, 0, 0.5], ["In", "1a", 0, 0, 0], ["In", "2d", "1/3", "2/3", 0.5]], "relaxed_in": "r²SCAN", "starting_structure": "a calculated one from the Materials Project"}, "values": {"mean_charges_e": {"Y": 1.51, "Mg": 1.35, "In": -2.86}, "charges_of_unlike_sites_e": {"In1": -3.09, "In2": -2.75}, "mean_basin_volumes_Å3": {"Y": 19.2, "Mg": 8.7, "In": 48.4}}, "ground_state": {"method": "r²SCAN", "program": "our DFT code", "energy_above_hull_meV_per_atom": 0, "magnetic_order": "none"}, "run_times": {"this_property": ["Our DFT code, r²SCAN single point with Bader charges (9 atoms, 539 k-points): 19 s on 4 vCPUs (AMD EPYC)."]}}